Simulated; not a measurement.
{"formula": "Cs2HgSn3S8", "space_group": "P2_12_12_1", "property": "band gap", "method": {"name": "HSE06, without phonons or spin–orbit coupling, but for the values that name the coupling", "program": "dft", "known_error": "In our tests on 150 semiconductors to which it gave 1 to 4 eV, HSE06 missed the measured gap by 0.3 eV on average, and was up to about 1 eV too narrow in ionic ones."}, "notes": ["The change that spin–orbit coupling makes to the gap is from HSE06 made self-consistent with it."], "values": {"band_gap_eV": 2.6, "gap_type": "direct", "valence_top_at": "Γ", "conduction_bottom_at": "Γ", "least_direct_gap_eV": 2.6, "band_gap_with_spin_orbit_eV": 2.59, "least_direct_gap_with_spin_orbit_eV": 2.59}, "measured": ["Measured: band gap 2.72 eV (orthorhombic)."], "structure": {"cell": {"a": 7.676, "b": 12.216, "c": 17.966}, "sites": [["Cs", "4a", 0.2353, 0.1836, 0.1594], ["Cs", "4a", 0.2468, 0.1297, 0.5515], ["Hg", "4a", 0.0262, 0.9956, 0.3488], ["Sn", "4a", 0.0147, 0.4787, 0.653], ["Sn", "4a", 0.2318, 0.4242, 0.9845], ["Sn", "4a", 0.2364, 0.4487, 0.322], ["S", "4a", 0.0059, 0.1013, 0.7385], ["S", "4a", 0.0018, 0.614, 0.5518], ["S", "4a", 0.0246, 0.8815, 0.2283], ["S", "4a", 0.0334, 0.8687, 0.4617], ["S", "4a", 0.2305, 0.8625, 0.8528], ["S", "4a", 0.2316, 0.6282, 0.1594], ["S", "4a", 0.2365, 0.6178, 0.9506], ["S", "4a", 0.2421, 0.6422, 0.3575]], "relaxed_in": "r²SCAN+rVV10", "starting_structure": "a measured one from the Crystallography Open Database"}, "ground_state": {"method": "r²SCAN+rVV10", "program": "dft", "energy_above_hull_meV_per_atom": 3, "band_gap_eV": 1.99, "band_gap_with_spin_orbit_eV": 1.98, "magnetic_order": "none"}, "run_times": {"this_property": ["HSE06 single point with band energies (56 atoms, 4 k-points, bands at 6 k-points): 2.0 min on 32 vCPUs (AMD EPYC).", "HSE06 single point (56 atoms, 4 k-points): 64 s on 32 vCPUs (Intel Xeon).", "HSE06+SOC single point (56 atoms, 4 k-points): 7.9 min on 32 vCPUs (Intel Xeon).", "Together these used 5.8 vCPU-hours."]}}